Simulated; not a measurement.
{"formula": "BaNiScS3", "space_group": "Cmcm", "property": "band gap", "method": {"name": "HSE06, without phonons or spin–orbit coupling", "program": "dft", "known_error": "In our tests on 44 magnetic insulators of 3d metals, HSE06 missed the measured gap, mostly an edge of absorption, by 0.7 eV on average, and was usually too wide."}, "notes": ["Whether the gap is direct is judged in the zone of the magnetic cell, which is twice as large as the crystal's primitive cell and folds its bands.", "HSE06 can open a false gap in a magnetic chalcogenide, pnictide or intermetallic compound of V, Cr, Fe, Co or Ni that is really a metal, or make a real gap far too wide: in one of our tests three times the measured one.", "The remaining notes are on the crystal's structure and ground state.", "Without a U, r²SCAN can turn an insulating sulfide or selenide with moments into a metal, as r²SCAN did GaV₄S₈ in our tests, though most such metals had no gap in HSE06 either.", "r²SCAN can give a metal moments that are too large, or that the real one lacks, and can choose the wrong order."], "caution": "The crystal's structure or ground state is in some doubt; see the notes after the results.", "values": {"band_gap_eV": 0.87, "gap_type": "indirect", "least_direct_gap_eV": 1.0, "sizes_of_the_largest_moments_within_atomic_spheres_μB": {"Ni": 0.91}}, "structure": {"cell": {"a": 3.87, "b": 13.431, "c": 9.748}, "sites": [["Ba", "4c", 0, 0.2571, 0.25], ["Ni", "4c", 0, 0.5297, 0.25], ["Sc", "4a", 0, 0, 0], ["S", "4c", 0, 0.9392, 0.25], ["S", "8f", 0, 0.3739, 0.5579]], "relaxed_in": "r²SCAN", "starting_structure": "a calculated one from the Alexandria database"}, "ground_state": {"method": "r²SCAN", "program": "dft", "energy_above_hull_meV_per_atom": 25, "band_gap_eV": 0.0, "magnetic_order": "antiferromagnetic", "kind_of_order_is_decided_in_this_method": false}, "notes_on_the_results": {"notes": ["The structure was relaxed as a metal's, since r²SCAN leaves it no gap.", "The remaining notes are on the crystal's structure and ground state.", "The magnetic order is undecided, since the lowest states are too close to rank with confidence.", "In its magnetic order, a distortion strains the crystal by up to 0.8% and shifts atoms by up to 0.08 Å, which is averaged out in the structure that is given."]}, "run_times": {"this_property": ["HSE06 single point with band energies, 3 runs (24 atoms, 40 k-points, bands at 5 k-points, spin-polarised): 83 s to 2.7 min each on 32 vCPUs (AMD EPYC), summing to 5.9 min.", "PBEsol+U single point, 2 runs (24 atoms, 12 k-points, spin-polarised): 29 to 38 s each on 4 vCPUs (AMD EPYC).", "PBEsol+U search for the lowest filling of the orbitals (24 atoms, 12 k-points, spin-polarised, light settings): 7.2 min on 4 vCPUs (AMD EPYC).", "Together these used 3.7 vCPU-hours."]}}